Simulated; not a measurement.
{"material": "amorphous SiO₂/largely crystalline HfO₂ with an oxide layer of Bi", "family": "dipole layers between amorphous silica and largely crystalline hafnia", "design": {"dopant": "Bi", "codopant": null, "share": 50}, "added_cations_1e14_per_cm2": {"Bi": 7.26}, "method": "Learned potentials made this structure. NEP89 quenched the two films, and PET-MAD relaxed them, and then, with every mass set to 25 u, melted the middle of the stack at 5000 K, held it at 3200 K for 4.5 ps, cooled it to 1400 K in 9 ps and then to 100 K, and relaxed it. r²SCAN at 500 eV (PAW, Γ point, dipole correction) then relaxed it for up to 12 steps, towards 0.12 eV/Å. Atoms tagged 0 stayed where the potentials put them, and those tagged 2 moved as one body. The undoped stacks' and crystalline oxides' values were calculated beforehand in the DFT code, with the same PAW files. A threshold shift is the vacuum step of a blank, which is the same stack with a layer of HfO₂, less this stack's.", "check_against_measurements": "This method missed its check: for six elements, differences between mean shifts were 0.32 V off, where 0.25 was allowed and predicting no change gives 0.44. That supports a large change's direction, and not its size. The other quantities are unchecked. No measured shift was compared for Bi.", "limits": "There is no silicon channel, gate metal or fixed charge, and the layer was put at the interface by hand. The potentials have no explicit long-range electrostatics. PET-MAD's energies favour large dipoles more than r²SCAN's do, so it probably exaggerates differences between layers. The slab's free faces can set its gap. The melt's height is fixed by an assumed volume for each oxide, which the added thickness mostly repeats.", "note": "This is one small glass. Its step scatters from glass to glass by 0.6 to 1.2 V, depending on the layer, so only the mean of many is a prediction. A state's shares are as the DFT code divides it among the atoms, and another division would give other shares.", "zero_of_the_shifts": "The blank only adds HfO₂ to HfO₂, which should shift nothing, yet its vacuum step lies 0.26 ± 0.05 V from that of the stack with no layer, for an unknown cause. So the zero of these shifts is unsure by about that much, and those from the blank were mostly more negative than the measured ones.", "threshold_shift_of_all_cells_V": {"mean": -0.673, "standard_error": 0.064, "cells": 128, "mean_from_the_stack_with_no_layer": -0.408}, "r2SCAN": {"vacuum_step_hafnia_less_silica_eV": -0.632, "slab_gap_eV": 3.045, "highest_filled_state_shares": {"O": 0.81, "Si": 0.0, "Hf": 0.04, "Bi": 0.15}, "lowest_empty_state_shares": {"O": 0.42, "Si": 0.01, "Hf": 0.04, "Bi": 0.53}, "threshold_shift_V": -0.707, "largest_force_left_eV_per_angstrom": 0.525, "dopants": {"Bi": {"effective_coordination_number": 3.56, "oxygen_bond_angstrom": 2.18, "share_of_its_oxygens_on_Si": 0.36, "share_of_its_oxygens_on_Hf": 0.6}}, "Si_O_Si_bridges": 43, "oxygens_on_one_Si": 10, "O_O_bonds": 0}, "structure_from_the_learned_potentials": {"cell_angstrom": [10.5, 10.5, 30.0], "elements": "O Si O O O O Si O O O Si O O O Si O O Si O Si O Si O O O Si O Si Si O Si Si O O O O Si O O O O O Si O O O O O Si Si Si Si O O O O O O O O Si O O Si Si Si O O Si O Si O Hf O O O Hf Hf Hf O O O Hf Hf O O O Hf Hf O O Hf O O O O Hf O O Hf Hf Hf O O O O O O Hf O Hf O O O O O Hf O Hf Hf O Hf O Hf O O O O O O Hf O Hf O O O O O Hf Hf O O O O O O Bi O Bi O O O O Bi Bi O Bi O Bi O Bi O O Bi", "tags": "10101111011001011011101010001011110111000010000100101010010000010110110022222221112212211212111112211222112221112121212121212121221122121211121111111111111111111111", "positions_angstrom": [[8.561, 3.364, 13.011], [9.276, 6.598, 8.976], [2.842, 0.579, 11.423], [2.996, 5.014, 5.259], [6.924, 2.38, 11.2], [9.285, 8.314, 11.801], [9.573, 4.55, 13.472], [8.161, 0.097, 11.2], [1.563, 6.036, 6.99], [8.928, 6.104, 10.463], [1.422, 1.075, 12.055], [9.256, 2.443, 7.544], [2.486, 1.594, 8.984], [8.637, 9.838, 13.793], [8.118, 1.306, 7.433], [5.504, 0.289, 10.613], [4.573, 6.5, 12.464], [5.619, 5.34, 8.53], [2.656, 3.911, 10.416], [3.968, 10.15, 10.657], [8.924, 6.034, 13.136], [3.418, 9.474, 7.513], [3.147, 4.165, 13.188], [8.483, 7.932, 8.458], [6.649, 4.098, 18.946], [4.455, 5.193, 5.962], [5.246, 6.572, 5.6], [1.819, 4.564, 6.327], [5.333, 1.991, 15.113], [4.248, 5.209, 7.62], [2.519, 3.088, 14.199], [1.676, 2.792, 9.793], [0.446, 5.505, 17.086], [9.636, 4.387, 15.096], [0.328, 7.123, 8.923], [6.922, 7.01, 11.744], [9.198, 9.891, 12.273], [3.93, 7.362, 18.99], [0.644, 3.569, 8.831], [4.739, 2.2, 7.676], [10.146, 8.079, 6.548], [4.772, 8.794, 6.937], [8.555, 6.89, 11.82], [6.522, 4.073, 8.011], [7.016, 1.912, 6.399], [3.622, 9.763, 9.116], [6.17, 6.789, 8.058], [5.118, 0.389, 15.257], [5.922, 2.996, 6.92], [5.887, 7.631, 6.685], [6.983, 0.963, 10.426], [8.675, 8.676, 7.032], [1.74, 1.828, 13.473], [8.685, 10.321, 7.081], [0.799, 2.081, 10.952], [0.257, 4.085, 6.224], [2.465, 3.141, 6.848], [0.472, 4.475, 12.729], [2.119, 8.528, 7.366], [7.323, 1.287, 8.847], [10.026, 3.853, 7.677], [3.101, 0.407, 6.78], [5.366, 3.873, 5.66], [5.764, 5.802, 11.663], [0.922, 7.451, 7.429], [7.011, 3.106, 12.628], [6.327, 4.549, 12.476], [9.201, 5.213, 8.077], [0.302, 4.104, 16.249], [5.447, 5.387, 10.129], [3.167, 1.871, 7.528], [7.318, 8.254, 6.194], [9.667, 2.413, 23.211], [8.312, 9.416, 24.672], [3.062, 5.912, 24.682], [8.312, 5.912, 24.673], [9.68, 5.911, 23.204], [7.011, 4.16, 24.311], [9.68, 9.414, 23.203], [6.842, 2.45, 20.869], [4.143, 9.38, 21.01], [6.874, 5.921, 20.75], [1.765, 7.662, 24.312], [7.017, 7.663, 24.303], [1.566, 5.92, 20.847], [8.254, 0.676, 22.721], [5.862, 2.414, 24.74], [0.173, 2.497, 19.286], [8.024, 7.672, 20.555], [3.004, 4.155, 22.73], [9.281, 4.21, 19.081], [1.758, 0.664, 24.319], [6.001, 2.719, 16.423], [10.186, 10.112, 16.492], [4.141, 4.138, 19.179], [5.576, 5.884, 17.278], [5.412, 9.533, 19.434], [0.61, 2.413, 24.741], [5.533, 4.16, 22.927], [5.376, 2.429, 19.46], [2.71, 4.154, 20.642], [4.428, 5.913, 23.209], [0.284, 4.16, 22.928], [5.872, 5.918, 24.731], [6.266, 2.29, 13.803], [9.406, 2.392, 21.004], [3.016, 7.665, 22.727], [5.532, 0.667, 22.927], [4.416, 2.414, 23.218], [9.262, 7.404, 19.022], [2.657, 0.691, 20.583], [9.143, 0.931, 18.845], [5.873, 9.411, 24.733], [6.545, 0.716, 19.062], [5.543, 7.664, 22.915], [6.496, 7.759, 18.958], [7.011, 0.665, 24.31], [6.912, 9.431, 20.834], [4.427, 9.414, 23.211], [6.217, 7.824, 16.675], [3.054, 2.416, 24.7], [2.701, 7.589, 20.613], [8.255, 4.154, 22.722], [8.022, 4.177, 20.626], [0.621, 5.916, 24.735], [1.604, 2.418, 20.897], [3.061, 9.416, 24.683], [4.154, 2.386, 21.079], [0.284, 0.667, 22.928], [3.003, 0.676, 22.732], [5.362, 5.862, 19.387], [2.284, 8.73, 16.439], [1.759, 4.16, 24.318], [8.304, 2.414, 24.69], [1.341, 0.847, 18.968], [0.295, 7.663, 22.918], [10.367, 2.792, 17.12], [8.267, 7.665, 22.718], [8.01, 0.69, 20.592], [0.097, 5.824, 19.304], [9.387, 9.484, 20.938], [0.62, 9.41, 24.734], [4.136, 5.918, 21.092], [9.392, 5.875, 21.083], [4.975, 7.779, 15.136], [7.769, 6.736, 16.002], [8.598, 0.907, 16.74], [7.67, 9.331, 16.433], [3.431, 0.01, 16.649], [1.425, 7.39, 18.794], [3.808, 2.53, 14.996], [3.98, 8.861, 11.614], [0.236, 10.462, 12.256], [0.155, 9.414, 18.992], [9.301, 8.444, 15.387], [4.946, 9.31, 17.465], [2.205, 5.368, 11.843], [1.637, 3.776, 15.38], [2.665, 6.838, 17.118], [1.668, 9.353, 20.624], [5.369, 8.445, 13.164], [1.368, 4.136, 19.104], [4.038, 0.776, 19.063], [7.239, 4.606, 16.813]]}, "structure_after_r2SCAN": {"cell_angstrom": [10.5, 10.5, 30.0], "elements": "O Si O O O O Si O O O Si O O O Si O O Si O Si O Si O O O Si O Si Si O Si Si O O O O Si O O O O O Si O O O O O Si Si Si Si O O O O O O O O Si O O Si Si Si O O Si O Si O Hf O O O Hf Hf Hf O O O Hf Hf O O O Hf Hf O O Hf O O O O Hf O O Hf Hf Hf O O O O O O Hf O Hf O O O O O Hf O Hf Hf O Hf O Hf O O O O O O Hf O Hf O O O O O Hf Hf O O O O O O Bi O Bi O O O O Bi Bi O Bi O Bi O Bi O O Bi", "tags": "10101111011001011011101010001011110111000010000100101010010000010110110022222221112212211212111112211222112221112121212121212121221122121211121111111111111111111111", "positions_angstrom": [[8.706, 3.384, 12.705], [9.276, 6.598, 8.976], [2.971, 0.646, 11.383], [2.996, 5.014, 5.259], [6.84, 2.247, 11.303], [9.401, 8.286, 11.64], [9.724, 4.54, 13.23], [8.275, 0.082, 11.094], [1.563, 6.036, 6.99], [8.923, 6.048, 10.43], [1.538, 1.091, 12.005], [9.256, 2.443, 7.544], [2.486, 1.594, 8.984], [8.792, 9.771, 13.639], [8.118, 1.306, 7.433], [5.593, 0.128, 10.586], [4.643, 6.516, 12.386], [5.619, 5.34, 8.53], [2.769, 3.997, 10.197], [4.006, 10.123, 10.636], [9.037, 6.042, 13.068], [3.418, 9.474, 7.513], [3.312, 4.057, 12.896], [8.483, 7.932, 8.458], [6.956, 4.13, 18.387], [4.455, 5.193, 5.962], [5.246, 6.572, 5.6], [1.819, 4.564, 6.327], [5.464, 1.834, 15.048], [4.248, 5.209, 7.62], [2.736, 3.066, 14.01], [1.737, 2.847, 9.761], [0.593, 5.442, 16.748], [9.788, 4.237, 14.828], [0.328, 7.123, 8.923], [7.003, 7.008, 11.732], [9.336, 9.862, 12.121], [4.158, 7.263, 18.558], [0.644, 3.569, 8.831], [4.739, 2.2, 7.676], [10.146, 8.079, 6.548], [4.772, 8.794, 6.937], [8.633, 6.888, 11.765], [6.522, 4.073, 8.011], [7.016, 1.912, 6.399], [3.622, 9.763, 9.116], [6.17, 6.789, 8.058], [5.176, 0.259, 14.755], [5.922, 2.996, 6.92], [5.887, 7.631, 6.685], [7.019, 0.904, 10.418], [8.675, 8.676, 7.032], [1.868, 1.778, 13.45], [8.685, 10.321, 7.081], [0.924, 2.176, 10.983], [0.257, 4.085, 6.224], [2.465, 3.141, 6.848], [0.611, 4.569, 12.481], [2.119, 8.528, 7.366], [7.323, 1.287, 8.847], [10.026, 3.853, 7.677], [3.101, 0.407, 6.78], [5.366, 3.873, 5.66], [5.848, 5.791, 11.66], [0.922, 7.451, 7.429], [7.126, 3.103, 12.617], [6.41, 4.537, 12.475], [9.201, 5.213, 8.077], [0.484, 4.029, 15.948], [5.516, 5.364, 10.13], [3.167, 1.871, 7.528], [7.318, 8.254, 6.194], [9.903, 2.288, 22.756], [8.548, 9.292, 24.217], [3.297, 5.788, 24.227], [8.548, 5.787, 24.218], [9.916, 5.787, 22.75], [7.246, 4.035, 23.856], [9.916, 9.289, 22.748], [7.072, 2.38, 20.252], [4.366, 9.276, 20.587], [7.098, 5.809, 20.335], [2.001, 7.537, 23.857], [7.253, 7.538, 23.848], [1.808, 5.772, 20.428], [8.489, 0.552, 22.266], [6.098, 2.29, 24.285], [0.435, 2.38, 18.902], [8.256, 7.546, 20.129], [3.24, 4.03, 22.276], [9.577, 4.058, 18.696], [1.993, 0.54, 23.864], [5.919, 2.219, 16.578], [10.464, 10.118, 16.038], [4.416, 4.037, 18.704], [5.624, 5.839, 16.818], [5.647, 9.427, 19.038], [0.845, 2.288, 24.286], [5.768, 4.036, 22.472], [5.646, 2.312, 18.754], [2.997, 4.002, 20.182], [4.663, 5.788, 22.754], [0.52, 4.035, 22.473], [6.108, 5.793, 24.276], [6.593, 2.44, 14.002], [9.631, 2.258, 20.588], [3.252, 7.54, 22.272], [5.767, 0.542, 22.472], [4.651, 2.289, 22.763], [9.506, 7.289, 18.602], [2.925, 0.592, 20.149], [9.394, 0.842, 18.428], [6.109, 9.286, 24.278], [6.816, 0.527, 18.622], [5.778, 7.54, 22.46], [6.72, 7.638, 18.539], [7.246, 0.541, 23.855], [7.144, 9.299, 20.434], [4.663, 9.29, 22.756], [6.457, 7.778, 16.386], [3.289, 2.291, 24.245], [2.922, 7.455, 20.183], [8.49, 4.029, 22.268], [8.251, 4.072, 20.168], [0.856, 5.792, 24.28], [1.833, 2.3, 20.487], [3.297, 9.291, 24.228], [4.402, 2.252, 20.546], [0.519, 0.542, 22.473], [3.238, 0.552, 22.277], [5.588, 5.75, 18.96], [2.458, 8.59, 16.029], [1.995, 4.035, 23.863], [8.54, 2.29, 24.236], [1.607, 0.729, 18.529], [0.53, 7.539, 22.463], [10.603, 2.65, 16.734], [8.503, 7.54, 22.263], [8.23, 0.587, 20.152], [0.346, 5.699, 18.9], [9.627, 9.373, 20.483], [0.855, 9.285, 24.279], [4.371, 5.792, 20.638], [9.621, 5.77, 20.643], [5.185, 7.718, 14.855], [8.016, 6.521, 15.836], [8.884, 0.901, 16.348], [7.946, 9.216, 16.181], [3.546, -0.119, 16.336], [1.668, 7.266, 18.392], [4.028, 2.559, 14.83], [3.903, 8.837, 11.594], [0.364, 10.447, 12.106], [0.398, 9.286, 18.606], [9.602, 8.398, 15.167], [5.158, 9.231, 17.063], [2.399, 5.427, 11.678], [1.867, 3.858, 15.12], [2.916, 6.698, 16.715], [1.907, 9.233, 20.195], [5.473, 8.559, 12.991], [1.658, 4.001, 18.647], [4.274, 0.623, 18.592], [7.249, 4.617, 16.215]]}, "run_times": ["melt and quench of 2 cells with the learned potential PET-MAD, 64 runs (164 atoms): 2,056 to 6,137 s each on 4 vCPUs (AMD EPYC, Intel Xeon).", "r²SCAN relaxation, 128 runs (164 atoms): 102 to 1,683 s each on 16 vCPUs (AMD EPYC, Intel Xeon).", "HSE06 single point, 4 runs (164 atoms): 392 to 1,036 s each on 16 vCPUs (AMD EPYC, Intel Xeon)."]}